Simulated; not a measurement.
{"formula": "NaRa2PuO6", "space_group": "Fm-3m", "property": "magnetic ground state among collinear orders", "method": {"name": "r²SCAN+U (U = 1 eV on Pu)", "program": "dft", "known_error": "Our tests don't give its error for the magnetic order of a compound of Np or Pu, and it can choose the wrong order, or give one to a crystal that really has none."}, "notes": ["The moments are spins alone, and a site's is that within a sphere whose radius is about 0.4 of its atom's shortest bond.", "The values with spin–orbit coupling rest on a further run, with no atom moved and the spins started along c. All the others leave it out. A small change in an actinide's spin doesn't show that the coupling matters little.", "Nearly all the compounds of Ra from which the hull is built are copies of like elements' compounds, so a missing competing phase is likelier than usual.", "The moments on plutonium are the spins alone, without the orbital moment, which opposes the spin and is usually as large or larger. The real moments on plutonium, and their order, may be quite different, or they may vanish.", "With spin–orbit coupling a gap in r²SCAN+U is usually too narrow, so it needn't be nearer the real one than the gap without."], "caution": "Some of these results are doubtful; see the notes after them.", "values": {"magnetic_order": "antiferromagnetic", "kind_of_order_is_decided_in_this_method": true, "net_moment_μB_per_formula_unit": 0.0, "site_moments_μB": {"Pu": [1.24, -1.24], "O": [0.08, -0.08]}, "with_spin_orbit": {"sizes_of_spin_moments_μB": {"Pu": 1.13}}, "without_it_on_the_same_k_points": {"sizes_of_spin_moments_μB": {"Pu": 1.24}}, "list_of_orders": [{"order": "the ground state's order (spins opposed in 2/3 of the Pu–Pu pairs at 6.12 Å)", "energy_meV_per_magnetic_atom": -1.0}, {"order": "spins opposed in half of the Pu–Pu pairs at 6.12 Å", "energy_meV_per_magnetic_atom": -0.8}, {"order": "parallel spins", "energy_meV_per_magnetic_atom": 0}, {"order": "no moments", "energy_meV_per_magnetic_atom": 943}]}, "structure": {"cell": {"a": 8.655}, "sites": [["Na", "4a", 0, 0, 0], ["Ra", "8c", 0.25, 0.25, 0.25], ["Pu", "4b", 0.5, 0.5, 0.5], ["O", "24e", 0.269, 0, 0]], "relaxed_in": "r²SCAN+U (U = 1 eV on Pu)", "starting_structure": "a guess, made by putting other elements into another crystal's structure, with its cell estimated from like compounds, by learned potentials and a fit to DFT's volumes"}, "ground_state": {"method": "r²SCAN+U", "program": "dft", "energy_above_hull_meV_per_atom": 0}, "notes_on_the_results": {"notes": ["By their coarse meshes of k-points, the list's energies can be several meV off.", "Spins are opposed in 2/3 of the Pu–Pu pairs at 6.12 Å and in none at 8.65 Å. The spins form alternating (100) layers, 4.3 Å apart. With its spins parallel, the net moment is 1.00 μB per formula unit, which counts the spin outside the spheres too.", "This is the lowest state found from four collinear starts. The list's distances and energies, per Pu, are from rougher runs with fewer k-points, on the structure relaxed from parallel spins. With the full k-points, and relaxed only where that promised a gain, this state lies 0.9 meV per Pu below parallel spins. Relaxing this order promised next to no gain, so its structure is the one to which the parallel start relaxed. In the list, the state at +943 is a metal.", "The electrons with a U may settle in several states, and this is the lowest that a search found in this cell."]}}